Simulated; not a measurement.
{"formula": "Ba2TeSe4", "space_group": "P2_1/m", "property": "spin–orbit splittings at the band edges", "method": {"name": "r²SCAN with spin–orbit coupling", "program": "dft", "known_error": "In our tests on 11 semiconductors with no atom heavier than tellurium, r²SCAN's split-off energies were typically 5% under the measured ones (in Carrier and Wei, arXiv:cond-mat/0403409), while its gaps are usually too narrow, and its spin splittings have had only one test against measurement (Sakano et al., arXiv:1205.3005)."}, "notes": ["The bands, and so the gap, were made self-consistent with spin–orbit coupling, with no atom moved.", "The crystal has an inversion, which with time reversal keeps every level twofold, so no band's spins are split.", "Coordinates of k are in the reciprocal axes of the conventional cell.", "The remaining notes are on the crystal's structure and ground state.", "Without spin–orbit coupling, a narrow gap in r²SCAN+rVV10 of a compound of Sb, Te, Hg or Tl can be too wide as well as too narrow."], "values": {"r²SCAN_gap_without_the_coupling_eV": 1.18, "r²SCAN_gap_with_the_coupling_eV": 1.13, "valence_top_at": "zone-boundary point k = (0, 0, 0.5)", "conduction_bottom_at": "zone-boundary point k = (0, 0, 0.5)", "valence_spin_splitting_meV": 0, "valence_spin_splitting_coefficient_α_eV_Å": 0, "conduction_spin_splitting_meV": 0, "conduction_spin_splitting_coefficient_α_eV_Å": 0}, "structure": {"cell": {"a": 7.356, "b": 6.935, "c": 9.212, "beta": 108.15}, "sites": [["Ba", "2e", 0.0966, 0.25, 0.4106], ["Ba", "2e", 0.7199, 0.25, 0.9411], ["Te", "2e", 0.5362, 0.25, 0.3451], ["Se", "2e", 0.198, 0.25, 0.082], ["Se", "2e", 0.8143, 0.25, 0.6204], ["Se", "4f", 0.3066, 0.0175, 0.755]], "relaxed_in": "r²SCAN+rVV10", "starting_structure": "a calculated one from the Alexandria database"}, "ground_state": {"method": "r²SCAN+rVV10", "program": "dft", "energy_above_hull_meV_per_atom": 61, "magnetic_order": "none"}, "notes_on_the_results": {"notes": ["Without the coupling, neither edge is a threefold level that lies clear of the other bands, so no split-off energy is given."]}, "run_times": {"this_property": ["r²SCAN single point (14 atoms, 24 k-points): 13 s on 4 vCPUs (AMD EPYC).", "r²SCAN single point (14 atoms, 90 k-points): 10 s on 16 vCPUs (AMD EPYC).", "r²SCAN single point with band energies (14 atoms, 24 k-points, bands at 77 k-points): 16 s on 16 vCPUs (AMD EPYC).", "r²SCAN single point with band energies (14 atoms, 24 k-points, bands at 23 k-points): 23 s on 4 vCPUs (AMD EPYC).", "r²SCAN+SOC single point with band energies (14 atoms, 24 k-points, with a search for the band edges over many further k-points): 19 s on 16 vCPUs (AMD EPYC).", "Together these used 14 vCPU-minutes."]}}